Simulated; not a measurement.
{"series": "Exchange of hydroxide, oxide or water for H₃PO₄, to give M(III) with 2 × phosphate, at a net charge of 0", "what_changes": "the element M", "about": "These values are gathered from the members' own records, and the series may have further members that aren't given here. A pair of members is compared in the methods that have both. The methods disagree on it if two put it in opposite orders, each by more than any stated margin, and it's otherwise too close to tell if one is within that margin. Signs are counted likewise. A percentage is null where the mean size is within the margin. Agreement between methods doesn't show that they're right.", "quantities": [{"quantity": "log₁₀ K of exchange, with 12 outer waters", "methods_and_checks": ["Single points in def2-TZVPD and SMD water, with any CCSD(T) in a local approximation (DLPNO) and near its basis limit, on B3LYP-D4's structures and vibrations of the lowest forms that a learned potential proposed, at 25 °C. Any CCSD(T) has ωB97M-V's outer waters. All methods share their arrangements, which scatter by about 6 kJ/mol a solute, so small differences between members may be chance. We found too few measured constants of this sort to check it. As a rough guide, this is the check of our binding constants. Against 553 binding constants that were measured, or follow from measured constants, ωB97M-V's values with 12 outer waters were 2.5 powers of ten off on average (50% of their mean size), with a mean error of +1.8."], "members": [{"member": "B", "note": "[B(H₂PO₄)(OH)₂(H₂O)] + H₃PO₄ ⇌ [B(H₂PO₄)₂(OH)(H₂O)] + H₂O.", "ωB97M-V": -0.9, "PBE0-D3(BJ)": -0.8, "r²SCAN-D4": -2.2}, {"member": "As", "note": "[As(H₂PO₄)(OH)₂] + H₃PO₄ ⇌ [As(H₂PO₄)₂(OH)] + H₂O.", "ωB97M-V": -1.9, "PBE0-D3(BJ)": -1.8, "r²SCAN-D4": -2.3, "CCSD(T)": -2.6}, {"member": "Sb", "note": "[Sb(H₂PO₄)(OH)₂(H₂O)₂] + H₃PO₄ ⇌ [Sb(H₂PO₄)₂(OH)(H₂O)] + 2 H₂O.", "ωB97M-V": 2.4, "PBE0-D3(BJ)": 2.1, "r²SCAN-D4": 1.5, "CCSD(T)": 3.0}], "agreement": {"margin": 0.5, "all methods": {"on_each_member's_sign": {"agree": 3, "disagree": 0}, "on_each_pair's_order": {"agree": 2, "disagree": 0, "too_close_to_tell": 1}}, "PBE0-D3(BJ) against ωB97M-V": {"on_each_member's_sign": {"agree": 3, "disagree": 0}, "on_each_pair's_order": {"agree": 3, "disagree": 0}, "mean_difference": -0.0333, "mean_absolute_difference_as_percent_of_the_mean_size": 9.6, "mean_absolute_difference_in_changes_between_members_as_percent_of_their_mean_size": 9.3}, "r²SCAN-D4 against ωB97M-V": {"on_each_member's_sign": {"agree": 3, "disagree": 0}, "on_each_pair's_order": {"agree": 2, "disagree": 0, "too_close_to_tell": 1}, "mean_difference": -0.867, "mean_absolute_difference_as_percent_of_the_mean_size": 50.0, "mean_absolute_difference_in_changes_between_members_as_percent_of_their_mean_size": 20.9}, "CCSD(T) against ωB97M-V": {"on_each_member's_sign": {"agree": 2, "disagree": 0}, "on_each_pair's_order": {"agree": 1, "disagree": 0}, "mean_difference": -0.05, "mean_absolute_difference_as_percent_of_the_mean_size": 30.2, "mean_absolute_difference_in_changes_between_members_as_percent_of_their_mean_size": 30.2}}}, {"quantity": "log₁₀ K of exchange, with no outer waters", "methods_and_checks": ["Single points in def2-TZVPD and SMD water, with any CCSD(T) in a local approximation (DLPNO) and near its basis limit, on B3LYP-D4's structures and vibrations of the lowest forms that a learned potential proposed, at 25 °C. Each species' form was chosen by ωB97M-V, allowing for outer waters, and so needn't be its lowest without them, or in another method. We found too few measured constants of this sort to check it. As a rough guide, this is the check of our binding constants. Against 553 binding constants that were measured, or follow from measured constants, ωB97M-V's values with no outer waters were 9.3 powers of ten off on average (185% of their mean size), with a mean error of +9.3."]}, {"quantity": "the product's shortest bond from the centre to that ligand, in Å", "methods_and_checks": ["B3LYP-D4 in C-PCM water, with no outer waters. Each species' form was chosen by ωB97M-V, allowing for outer waters, and so needn't be its lowest without them, or in another method."], "members": [{"member": "B", "note": "In [B(H₂PO₄)₂(OH)(H₂O)].", "B3LYP-D4": 1.473}, {"member": "As", "note": "In [As(H₂PO₄)₂(OH)].", "B3LYP-D4": 1.87}, {"member": "Sb", "note": "In [Sb(H₂PO₄)₂(OH)(H₂O)].", "B3LYP-D4": 2.067}]}]}